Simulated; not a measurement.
{"formula": "LaMnAgSi2", "space_group": "I-4m2", "property": "Bader charges", "method": {"name": "r²SCAN, with Bader's analysis of the density", "program": "our DFT code", "known_error": "In our tests on over 100 crystals, our DFT code's and VASP's mean charges of an element differed by 0.01 e in the median, and by about 0.3 e at most, in perchlorates, where our DFT code's match a calculation with all the electrons."}, "notes": ["A Bader charge is not an oxidation state: in a salt it's usually smaller, and in an alloy it also counts how the atoms share the space.", "Our own script averages the atoms' charges, and gives any maximum of the density on a bond between two like atoms of a non-metal or metalloid to those atoms.", "Electrons between the atoms, as in an electride, count as an atom's unless the density has a maximum there.", "The remaining notes are on the crystal's structure and ground state.", "r²SCAN can give a metal moments that are too large, or that the real one lacks, and can choose the wrong order."], "values": {"mean_charges_e": {"La": 1.51, "Mn": 0.52, "Ag": -0.54, "Si": -0.75}, "mean_basin_volumes_Å3": {"La": 21.8, "Mn": 14.2, "Ag": 19.9, "Si": 20.3}}, "structure": {"cell": {"a": 4.271, "c": 10.578}, "sites": [["La", "2a", 0, 0, 0], ["Mn", "2c", 0, 0.5, 0.25], ["Ag", "2d", 0, 0.5, 0.75], ["Si", "4e", 0, 0, 0.3862]], "relaxed_in": "r²SCAN", "starting_structure": "a calculated one from the Open Quantum Materials Database"}, "ground_state": {"method": "r²SCAN", "program": "our DFT code", "energy_above_hull_meV_per_atom": 26, "magnetic_order": "ferromagnetic"}, "run_times": {"this_property": ["Our DFT code, r²SCAN single point with Bader charges (5 atoms, 1,024 k-points, spin-polarised): 86 s on 4 vCPUs (Intel Xeon)."]}}